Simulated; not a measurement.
{"formula": "Rb3NaMn2O8", "space_group": "P-3m1", "property": "relaxed structure and formation energy", "method": {"name": "r²SCAN+U (U = 1.7 eV on Mn)", "program": "dft", "known_error": "On oxides and halides with a U in our tests, it missed measured formation enthalpies by 0.03 eV per atom and volumes by 1% on average. Its competing phases and elements may have used any of our builds. Put on one zero, their energies agreed within 0.13 meV per atom in nine of ten, but about one magnetic run in fifty ended in another state."}, "notes": ["A learned potential took the relaxation's first steps, and DFT finished it. No distortion of lower symmetry was looked for, except any that an order of spins or orbitals brings, so the crystal may be unstable against one.", "The hull is built from a list of measured and predicted phases of these elements, in the same method. Most of those were relaxed by a learned potential and then loosely by DFT, which in a few left the potential's cell as it was.", "The energies of the metals with a U, and of O₂, F₂ and Cl₂, each have a shift that is fitted to measured formation enthalpies.", "A label such as Rb1 counts that element's sites, in the structure's order.", "The formation energy is relative to bcc Rb, bcc Na, Mn's fitted energy and O₂'s fitted energy.", "Our list of phases has no other structure of this formula, so none was compared.", "In our tests on oxides, the gap in r²SCAN with a U missed measured ones by 0.5 eV on average, and was about as often too wide as too narrow.", "r²SCAN+U can choose the wrong magnetic order, or give one to a crystal that really has none."], "caution": "Some of these results are doubtful; see the notes after them.", "structure": {"cell": {"a": 5.929, "c": 7.76}, "sites": [["Rb", "1a", 0, 0, 0], ["Rb", "2d", "1/3", "2/3", 0.3334], ["Na", "1b", 0, 0, 0.5], ["Mn", "2d", "1/3", "2/3", 0.7678], ["O", "2d", "1/3", "2/3", 0.9761], ["O", "6i", 0.1832, 0.8168, 0.6924]], "relaxed_in": "r²SCAN+U (U = 1.7 eV on Mn)", "before_relaxation": {"source": "a guess, made by putting other elements into another crystal's structure, and relaxing or resizing it with learned potentials", "space_group": "P-3m1", "cell": {"a": 5.931, "c": 7.752}, "sites": [["Rb", "1a", 0, 0, 0], ["Rb", "2d", "1/3", "2/3", 0.3336], ["Na", "1b", 0, 0, 0.5], ["Mn", "2d", "1/3", "2/3", 0.7662], ["O", "2d", "1/3", "2/3", 0.9754], ["O", "6i", 0.1827, 0.8173, 0.6905]]}}, "values": {"formation_energy_eV_per_atom": -1.67, "energy_above_hull_meV_per_atom": 14, "band_gap_eV": 0.28, "gap_is_direct": true, "least_direct_gap_eV": 0.28, "density_g_per_cm3": 3.64, "volume_Å3_per_atom": 16.87, "magnetic_order": "ferromagnetic", "kind_of_order_is_decided_in_this_method": false, "net_moment_μB_per_formula_unit": 2.0, "dimensions_of_bonding": 3, "is_polar": false, "nearest_neighbours_Å": {"Mn–O": 1.62, "Na–O": 2.4, "Rb–O": 2.77}, "neighbours": {"Rb1": "12 O (6 at 3.04 and 6 at 3.43 Å)", "Rb2": "10 O (1 at 2.77, 6 at 2.98 and 3 at 3.18 Å)", "Na": "6 O at 2.40 Å [NaO₆ octahedron, angles 85 to 95°]", "Mn": "4 O (1 at 1.62 and 3 at 1.65 Å) [MnO₄ tetrahedron]", "O1": "1 Mn at 1.62 Å and 4 Rb (1 at 2.77 and 3 at 3.43 Å)", "O2": "1 Mn at 1.65 Å, 1 Na at 2.40 Å and 4 Rb (2 at 2.98, 1 at 3.04 and 1 at 3.18 Å)"}, "shortest_distances_of_other_pairs_Å": {"Rb–Mn": 3.37, "Rb–Na": 3.66}, "lowest_mixture_of_other_formulas": [{"formula": "Rb2MnO4", "space_group": "Pnma", "share_of_atoms": 0.705, "formation_energy_eV_per_atom": -1.685, "structure_is_from": "OQMD"}, {"formula": "Na2MnO3", "space_group": "C2/m", "share_of_atoms": 0.166, "formation_energy_eV_per_atom": -1.938, "structure_is_from": "the Materials Project"}, {"formula": "Rb2Na(O2)4", "space_group": "Immm", "share_of_atoms": 0.071, "formation_energy_eV_per_atom": -0.861, "structure_is_from": "Alexandria"}, {"formula": "Na2Mn3O7", "space_group": "P-1", "share_of_atoms": 0.058, "formation_energy_eV_per_atom": -1.953, "structure_is_from": "the Materials Project"}], "energy_above_that_mixture_meV_per_atom": 14}, "notes_on_the_results": {"notes": ["The lowest orders that were compared lie within 1 meV per magnetic atom of each other, so in this method the crystal would order only below about 10 K, if at all, unless other pairs of spins couple more strongly.", "Through its 6 O, Na shares corners with 6 Mn. Through its 4 O, Mn shares corners with 3 Na. That count leaves out Rb.", "The relaxed crystal is itself among the listed phases, one built by analogy with a form of Rb₃NaCr₂O₈.", "The magnetic order is undecided, since the lowest states are too close to rank with confidence.", "The gap depends on the order: in r²SCAN+U and on the same k-points, another state, with opposed spins and no net moment, has a gap that is 0.08 eV wider.", "In its magnetic order, a distortion shifts atoms by up to 0.02 Å, which is averaged out in the structure that is given.", "Occupations of the d shells' natural orbitals, out of 1 for each spin, with U = 1.7 eV on Mn: Mn, majority 0.99, 0.55, 0.52, 0.51, 0.47 and minority 0.46 × 2, 0.44, 0.41, 0.34.", "The electrons with a U may settle in several states, and this is the lowest that a search found in this cell.", "The band gap is direct, at M. Both edges of the gap belong to the majority spin."]}, "run_times": {"relaxation_and_ground_state": ["The learned potential PET-OMat, first guess at the structure, which DFT may not use (14 atoms): 14 s on 4 vCPUs (AMD EPYC).", "r²SCAN+U single point, 2 runs (14 atoms, 36 k-points, spin-polarised): 19 to 21 s each on 4 vCPUs (Intel Xeon).", "r²SCAN+U search for the lowest filling of the orbitals, 3 runs (14 atoms, spin-polarised, light settings): from 16 s to 5.6 min (both of those: 16 k-points) on 4 vCPUs (Intel Xeon), summing to 8.7 min.", "r²SCAN+U single point, 14 runs (14 atoms): from 11 s (24 k-points, spin-polarised, light settings) to 44 s (72 k-points, spin-polarised, light settings) on 4 vCPUs (Intel Xeon), summing to 5.8 min.", "r²SCAN+U single point, 16 runs (spin-polarised): from 5 s (14 atoms, 90 k-points, light settings) to 45 s (28 atoms, 32 k-points, light settings) on 16 vCPUs, summing to 3.9 min.", "r²SCAN+U relaxation, 6 runs (spin-polarised): from 10 s (14 atoms, 75 k-points, 3 steps) to 46 s (28 atoms, 98 k-points, 2 steps) on 16 vCPUs, summing to 2.3 min.", "r²SCAN+U single point with band energies, 2 runs (14 atoms, 196 k-points, spin-polarised): 25 s (bands at 5 k-points) and 38 s (bands at 155 k-points) on 16 vCPUs (Intel Xeon).", "Together these used 2.9 vCPU-hours."]}}